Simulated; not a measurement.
{"formula": "KCu2H3", "space_group": "Cmcm", "property": "relaxed structure and formation energy", "method": {"name": "r²SCAN", "program": "dft", "known_error": "On compounds other than oxides and halides in our tests, it missed measured formation enthalpies by 0.06 eV per atom and volumes by 1.6% on average. Its competing phases and elements may have used any of our builds. Put on one zero, their energies agreed within 0.13 meV per atom in nine of ten, but about one magnetic run in fifty ended in another state."}, "notes": ["A learned potential took the relaxation's first steps, and DFT finished it. No distortion of lower symmetry was looked for, except any that an order of spins or orbitals brings, so the crystal may be unstable against one.", "The hull is built from a list of measured and predicted phases of these elements, in the same method. Most of those were relaxed by a learned potential and then loosely by DFT, which in a few left the potential's cell as it was.", "In our tests the cohesive energies of 22 transition metals missed by 0.4 eV per atom on average, and a compound carries its elements' errors in proportion.", "The formation energy leaves out zero-point energy, which matters with so much hydrogen.", "A label such as H1 counts that element's sites, in the structure's order.", "The formation energy is relative to bcc K, fcc Cu and H₂ molecules.", "Our list of phases has no other structure of this formula, so none was compared.", "The gap in r²SCAN is typically 20 to 30% too narrow, by our tests."], "structure": {"cell": {"a": 7.655, "b": 9.687, "c": 4.672}, "sites": [["K", "4c", 0, 0.1868, 0.25], ["Cu", "8e", 0.3398, 0, 0], ["H", "4c", 0, 0.5761, 0.25], ["H", "8g", 0.2269, 0.9161, 0.25]], "relaxed_in": "r²SCAN", "before_relaxation": {"source": "a calculated one, made by putting other elements into a structure from the Materials Project or the Crystallography Open Database and relaxing it with the learned potential PET-OMat", "space_group": "Cmcm", "cell": {"a": 7.746, "b": 9.92, "c": 4.708}, "sites": [["K", "4c", 0, 0.1894, 0.25], ["Cu", "8e", 0.339, 0, 0], ["H", "4c", 0, 0.5736, 0.25], ["H", "8g", 0.2269, 0.9181, 0.25]]}}, "values": {"formation_energy_eV_per_atom": -0.089, "energy_above_hull_meV_per_atom": 44, "cohesive_energy_eV_per_atom": 2.7, "band_gap_eV": 1.87, "gap_is_direct": false, "least_direct_gap_eV": 2.15, "density_g_per_cm3": 3.24, "volume_Å3_per_atom": 14.44, "magnetic_order": "none", "dimensions_of_bonding": 3, "is_polar": false, "nearest_neighbours_Å": {"Cu–H": 1.66, "K–H": 3.05}, "neighbours": {"K": "10 H at 3.05 to 3.28 Å", "Cu": "4 H (2 at 1.66 and 2 at 1.85 Å) and 3 Cu (2 at 2.34 and 1 at 2.45 Å) [CuH₄, with angles of 95, 97, 117 and 126°]", "H1": "4 Cu at 1.85 Å and 2 K at 3.28 Å", "H2": "2 Cu at 1.66 Å (89° apart) and 4 K (1 at 3.05, 2 at 3.08 and 1 at 3.15 Å)"}, "shortest_distances_of_other_pairs_Å": {"K–Cu": 3.38}, "lowest_mixture_of_other_formulas": [{"formula": "KCuH2", "space_group": "C2/m", "share_of_atoms": 0.667, "formation_energy_eV_per_atom": -0.199, "structure_is_by_analogy": true}, {"formula": "Cu", "share_of_atoms": 0.167}, {"formula": "H2", "share_of_atoms": 0.167}], "energy_above_that_mixture_meV_per_atom": 44}, "notes_on_the_results": {"notes": ["Through its 4 H, Cu shares edges with 3 Cu, and corners with 2 Cu (Cu–H–Cu 133°). That count leaves out K.", "The relaxed crystal is itself among the listed phases, one from Alexandria.", "No moments survive from a start with parallel spins.", "The band gap is indirect, from a point near k = (0.23, 0, 0.46) to the zone-boundary point k = (0, 1, 0.5). The least direct gap lies at the zone-boundary point k = (0, 1, 0.5). Here k is in the reciprocal axes of the conventional cell."]}, "run_times": {"relaxation_and_ground_state": ["The learned potential PET-MAD, first guess at the structure, which DFT may not use (12 atoms): 12 s on 4 vCPUs (AMD EPYC).", "r²SCAN single point, 2 runs (12 atoms): 14 s (54 k-points, spin-polarised) and 16 s (200 k-points) on 4 vCPUs (Intel Xeon).", "r²SCAN relaxation (12 atoms, 54 k-points, 6 steps): 20 s on 4 vCPUs (Intel Xeon).", "r²SCAN single point with band energies, 3 runs (12 atoms, 54 k-points): from 9 s (bands at 27 k-points) to 16 s (bands at 72 k-points) on 4 vCPUs (Intel Xeon), summing to 34 s.", "Together these used 6.4 vCPU-minutes."]}}